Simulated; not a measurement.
{"property": "core-level binding energies and their shifts (XPS)", "surface": "bare Si(100), with buckled dimers (p(2×2))", "species": "HfCl4 (hafnium tetrachloride), after a reaction on the surface. It is split into Cl2Hf (bonded to the surface's Si) and 2 × Cl (bonded to the surface's Si). Within the adsorbate 2 Hf–Cl bonds opened.", "structure_from": "r²SCAN+rVV10 in our DFT code relaxed it, after a search with a learned potential. That search was for the whole adsorbate and met this product on the way, so other products may lie lower, and the barrier to it wasn't calculated. In that functional it lies at -2.42 eV from the clean slab and the free adsorbate.", "series": ["Core levels of the products of the adsorption of compounds of Hf on bare Si(100), with buckled dimers (p(2×2)), changing the ligands", "Core levels of the products of the adsorption of the compounds MCl4 on bare Si(100), with buckled dimers (p(2×2)), changing the central atom M", "Core levels of the products of the adsorption of HfCl4 on the bare (100) faces of group IV, changing the crystal", "Core levels of the products of the adsorption of HfCl4 on Si(100), changing how the surface is ended"], "slab": "The slab was cut from the bulk crystal, with 7 atomic layers and an H-capped back. The lowest 2 layers and their H are held. Here its cell has 56 Si, 16 H, Hf and 4 Cl in all, on 1.18 nm², which makes 0.85 of the added species per nm². The p(2×2) buckling stands in for the real face's closely related c(4×2).", "definition": "A binding energy is the energy that takes one electron out of that atom's core shell, with the other electrons relaxed and the nuclei held, as in the main line of an X-ray photoelectron spectrum (XPS). It counts from the clean face's vacuum level, with the substrate's own lines held where they are on the clean face, as spectra are aligned in practice. A measured spectrum counts from the sample's Fermi level, and so lies several eV lower, so it's the distances between the lines here, the substrate's included, that compare with one. A shift is this line less the other, so that a positive one is a higher binding energy. Its initial-state part is the change in the depth of the shell's Kohn–Sham level without a hole, and its final-state part is the rest, which is negative where the hole is better screened. Satellites, multiplets and vibrations are left out.", "method": "Plane-wave PAW DFT in VASP 6.6.1, in r²SCAN, HSE06 and PBEsol, all on that one structure, with a cutoff of 450 eV, real-space projectors, Gaussian smearing of 0.05 eV, a shifted 2×2 mesh, and the Coulomb kernel cut off across the vacuum. The PAW files are Si_GW, H, Hf_sv_GW and Cl_GW. Each energy is the difference of two self-consistent total energies, with and without the hole (ΔSCF). The hole is spherical and has no spin, and the rest of the core is frozen. The runs have no spin. The electron leaves the slab. Our own classical correction turns the thin slab, with a hole in every cell, into a thick solid with one hole. It treats the hole as a charge in a layered dielectric (after Komsa and Pasquarello, Phys. Rev. Lett. 110, 095505, 2013), whose permittivity is the slab's own answer to a field in r²SCAN. With a hole the bands' fillings are held, with few or no empty bands, so VASP's warnings of too few bands and of their order are expected. The energy is minimised until a step gains under 3 meV, or for at most 16 steps (twice, if those still gain over 30), in PBEsol from the ground state's orbitals, and then in each other functional from the last one's. That aims at the state which grows out of the ground state, though where the hole pulls an empty level down, electrons can drift into it. HSE06 took one point of that mesh, plus r²SCAN's change from there to the whole mesh. Charges are Bader's, from critic2, and count the hole's own. They're only a rough guide to a shift, since a hole makes its atom's basin swell, and the border between two atoms of one element moves easily. So a species' gain of Bader electrons overstates what the hole draws from the slab, most of all where its atom is bonded to the surface. A bond here is a distance within about 0.4 Å of the sum of two covalent radii.", "scale": "The calculation gives only differences, so each functional is made to match one measured line of each element, which no shift depends on: Hf 4f7/2 at 14.2 eV from the Fermi level in hafnium (as given by the X-Ray Data Booklet), with HSE06 made to match r²SCAN on HfCl4 gas instead; Cl 2p3/2 at 207.39 eV in HCl gas (as given by Beach, 1985); Si 2p3/2 at 107.1 eV in SiH4 gas (our estimate from the 107.3 eV that Ozaki et al., 2016 give for Si 2p, which we take for the doublet's centre). ", "known_errors": "Our lab check was on bare and ended faces of Si, Ge, diamond and SiC, small organic molecules on Si and Ge, and bare III–V faces. r²SCAN missed 31 measured shifts between two lines of one element in one sample by 0.12 eV on average, or 25% of their mean size (HSE06 by 0.12 eV and PBEsol by 0.14 eV), and by 0.6 at most, and had the right sign in 24 of the 25 of 0.2 eV or more. It missed 6 distances between lines of unlike elements by 0.17 eV on average, or 0.06% (HSE06 by 0.16 eV and PBEsol by 0.24 eV), and by 0.3 at most. In a change of those from one species or surface to another it missed by 0.23 eV, or 25% of the changes' mean size. That met our own marks. It had no case like this one, with such a species on this sort of substrate, so these values' errors may be larger. A transition metal's own line in a compound is less sure: r²SCAN missed 6 measured shifts of Ti, Cr, Fe and Co between gases by 0.45 eV on average, or 18% (HSE06 by 0.30 eV). The scale of Hf is set in a metallic crystal, and carries over to other materials less well. On such scales r²SCAN's binding energies of gases were off from measurements by -0.1 to +0.1 eV for Sn, -1.2 to -0.3 eV for Ti, -1.1 to -0.3 eV for Cr, +0.3 to +0.4 eV for Fe and +0.2 to +0.9 eV for Co (at most 0.3%), and no other element was tested. A distance between such a line and another element's has that error too, and shifts between like compounds should be surer. On the molecules by which we chose the PAW files, r²SCAN's shifts differed on average from those of all-electron PySCF, whose whole core relaxes, by 0.04 eV for Hf (2%; 3 molecules; 0.25 eV in the final-state part alone), 0.09 eV for Cl (3%; 7 molecules; 0.03 eV in the final-state part alone) and 0.18 eV for Si (7%; 6 molecules; 0.11 eV in the final-state part alone). In tests on a few insulators and semiconductors, a line moved by 0.03 eV on average and 0.16 at most with the holes twice as far apart, at the same coverage (21 holes, in PBEsol); by 0.03 eV on average and 0.10 at most with a thicker slab (9 holes, in PBEsol); by 0.01 eV on average and 0.08 at most with a finer k-mesh (15 holes, in PBEsol); by 0.03 eV on average and 0.13 at most with a cutoff of 600 eV and exact projectors (9 holes, in r²SCAN). No shift of a surface species from a free molecule was checked against measurements, and such a one also has the error of the face's vacuum level. The lines are for this coverage, and include the field of the species in the other cells. In three PBEsol tests outside metals, a quarter of the coverage moved a line by 0.14 to 0.37 eV, or 14 to 27% of the species' change to the vacuum level. A line also depends on its structure: bonds 0.02 Å shorter moved one molecule's Hf 4f by 0.22 eV.", "substrate": {"about": "Its own lines are of a hole on one atom near the clean slab's middle, which is only 4 Å under its outermost atoms, moved by their initial-state shifts to the mean of that element's atoms there.", "binding_energy_eV": {"Si 2p3/2": {"r²SCAN": 104.24, "HSE06": 104.29, "PBEsol": 104.34}}, "standard_deviation_of_those_atoms'_levels_in_r²SCAN_eV": {"Si": 0.17}, "electronic_permittivity_in_the_slab's_middle_in_r²SCAN": 12.2, "change_of_the_vacuum_level_from_the_clean_face's_in_r²SCAN_eV": 0.26}, "lines": [{"line": "Hf 4f7/2", "atom": "Hf1", "which_is": "Hf in Cl2Hf, bonded to 2 Cl, and to 3 Si of the surface", "atoms_like_it_with_itself": 1, "bond_lengths_ang": {"Cl": [2.29, 2.3], "surface Si": [2.61, 2.64, 2.97]}, "height_over_the_clean_face's_outermost_heavy_atom_ang": 1.4, "doubt": "Its energy was slow to settle, probably as electrons drifted into a level that the hole pulls down. So every functional's value may include some or all of that transfer, and a measured line may be split, or lie higher. ", "binding_energy_eV": {"r²SCAN": 21.02, "HSE06": 20.99, "PBEsol": 20.71}, "shifts": [{"from": "free HfCl4's Hf bonded to 4 Cl", "eV": {"r²SCAN": -3.25, "HSE06": -3.28, "PBEsol": -3.18}, "initial-state_part_in_r²SCAN_eV": -0.7, "final-state_part_in_r²SCAN_eV": -2.55}], "in_r²SCAN": {"bader_charge_without_and_with_the_hole_e": [1.88, 1.54], "species'_gain_of_bader_electrons_with_the_hole": 0.96, "correction_for_the_hole's_images_already_included_eV": 2.54}}, {"line": "Cl 2p3/2", "atom": "Cl2", "which_is": "Cl, bonded to Si of the surface", "atoms_like_it_with_itself": 2, "bond_lengths_ang": {"surface Si": [2.07]}, "height_over_the_clean_face's_outermost_heavy_atom_ang": 1.6, "binding_energy_eV": {"r²SCAN": 203.92, "HSE06": 203.85, "PBEsol": 203.86}, "shifts": [{"from": "free HfCl4's Cl bonded to Hf", "eV": {"r²SCAN": -2.21, "HSE06": -2.3, "PBEsol": -2.28}, "initial-state_part_in_r²SCAN_eV": -0.37, "final-state_part_in_r²SCAN_eV": -1.84}], "in_r²SCAN": {"bader_charge_without_and_with_the_hole_e": [-0.76, -0.03], "species'_gain_of_bader_electrons_with_the_hole": 0.19, "range_of_the_like_atoms'_initial-state_shifts_from_this_one_eV": [0.0, 0.09], "correction_for_the_hole's_images_already_included_eV": 2.61}}, {"line": "Cl 2p3/2", "atom": "Cl3", "which_is": "Cl in Cl2Hf, bonded to Hf", "atoms_like_it_with_itself": 2, "bond_lengths_ang": {"Hf": [2.29]}, "height_over_the_clean_face's_outermost_heavy_atom_ang": 3.3, "binding_energy_eV": {"r²SCAN": 204.11, "HSE06": 204.09, "PBEsol": 204.09}, "shifts": [{"from": "free HfCl4's Cl bonded to Hf", "eV": {"r²SCAN": -2.02, "HSE06": -2.06, "PBEsol": -2.05}, "initial-state_part_in_r²SCAN_eV": -0.32, "final-state_part_in_r²SCAN_eV": -1.7}], "in_r²SCAN": {"bader_charge_without_and_with_the_hole_e": [-0.57, 0.1], "species'_gain_of_bader_electrons_with_the_hole": 0.44, "range_of_the_like_atoms'_initial-state_shifts_from_this_one_eV": [0.0, 0.3], "correction_for_the_hole's_images_already_included_eV": 2.94}}, {"line": "Si 2p3/2", "atom": "Si4", "which_is": "surface Si bonded to 4 Si, and to Hf of the species", "atoms_like_it_with_itself": 1, "bond_lengths_ang": {"Si": [2.32, 2.39, 2.42, 2.43], "species Hf": [2.97]}, "height_over_the_clean_face's_outermost_heavy_atom_ang": -1.6, "binding_energy_eV": {"r²SCAN": 104.25, "HSE06": 104.3, "PBEsol": 104.35}, "shifts": [{"from": "the substrate's own line", "eV": {"r²SCAN": 0.01, "HSE06": 0.0, "PBEsol": 0.01}, "initial-state_part_in_r²SCAN_eV": 0.02, "final-state_part_in_r²SCAN_eV": -0.01}], "in_r²SCAN": {"bader_charge_without_and_with_the_hole_e": [-0.28, -1.43], "correction_for_the_hole's_images_already_included_eV": 2.39}}, {"line": "Si 2p3/2", "atom": "Si5", "which_is": "surface Si bonded to 3 Si, and to Hf of the species", "atoms_like_it_with_itself": 2, "bond_lengths_ang": {"Si": [2.37, 2.42, 2.43], "species Hf": [2.64]}, "height_over_the_clean_face's_outermost_heavy_atom_ang": -0.2, "binding_energy_eV": {"r²SCAN": 103.93, "HSE06": 104.01, "PBEsol": 104.06}, "shifts": [{"from": "the substrate's own line", "eV": {"r²SCAN": -0.32, "HSE06": -0.28, "PBEsol": -0.28}, "initial-state_part_in_r²SCAN_eV": -0.33, "final-state_part_in_r²SCAN_eV": 0.01}], "in_r²SCAN": {"bader_charge_without_and_with_the_hole_e": [-0.29, -1.3], "range_of_the_like_atoms'_initial-state_shifts_from_this_one_eV": [0.0, 0.09], "correction_for_the_hole's_images_already_included_eV": 2.42}}, {"line": "Si 2p3/2", "atom": "Si6", "which_is": "surface Si bonded to 3 Si, and to Cl of the species", "atoms_like_it_with_itself": 2, "bond_lengths_ang": {"Si": [2.35, 2.35, 2.42], "species Cl": [2.07]}, "height_over_the_clean_face's_outermost_heavy_atom_ang": -0.3, "binding_energy_eV": {"r²SCAN": 105.08, "HSE06": 105.14, "PBEsol": 105.09}, "shifts": [{"from": "the substrate's own line", "eV": {"r²SCAN": 0.84, "HSE06": 0.85, "PBEsol": 0.75}, "initial-state_part_in_r²SCAN_eV": 0.66, "final-state_part_in_r²SCAN_eV": 0.18}], "in_r²SCAN": {"bader_charge_without_and_with_the_hole_e": [0.64, -0.5], "range_of_the_like_atoms'_initial-state_shifts_from_this_one_eV": [0.0, 0.18], "correction_for_the_hole's_images_already_included_eV": 2.42}}], "agreement_of_the_functionals": {"shifts_whose_sign_they_agree_on": 5, "shifts_whose_sign_they_disagree_on": 0, "other_shifts_within_0.1_eV_of_zero_in_one_or_more": 1, "their_mean_span": "0.06 eV, or 4% of the shifts' mean size"}, "clean_face's_top_atoms'_binding_energies_in_r²SCAN_eV": ["Si bonded to 3 Si, 0.0 Å deep: 103.74", "Si bonded to 4 Si, 1.5 Å deep: 104.27", "Si bonded to 3 Si, 0.7 Å deep: 104.46"], "structure": {"about": "In Å, with z along the outward normal. The atoms with lines are numbered, and the rest of the species and the slab's nearest atoms follow.", "cell_ang": [[10.872, 0.0, 0.0], [0.0, 10.872, 0.0], [0.0, 0.0, 23.0]], "atoms": ["Hf1 0.00 0.00 0.00", "Cl2 1.51 -4.24 0.15", "Cl3 0.94 -0.94 1.87", "Si4 0.17 -0.11 -2.97", "Si5 1.88 0.91 -1.60", "Si6 0.92 -3.61 -1.74", "Cl 4.27 -1.40 0.17", "Cl -1.75 1.43 0.45", "Si 3.57 -0.83 -1.71", "Si 1.44 -1.39 -4.43", "Si -0.09 -5.38 -2.91", "Si 2.71 -2.65 -2.92", "Si 2.87 2.68 -2.85", "Si -1.31 1.37 -4.13", "Si -0.79 -1.89 -1.62", "Si -1.29 -4.06 -4.41", "Si 4.07 1.39 -4.40"]}, "run_times": ["the ground state of a slab in VASP, in PBEsol and then r²SCAN, with its answer to a field (77 atoms): 367 s on 16 vCPUs (Intel Xeon).", "the ground state of a slab in VASP, in PBEsol and then r²SCAN and then HSE06 (77 atoms): 712 s on 16 vCPUs (AMD EPYC).", "a core hole of a slab in VASP, in PBEsol and then r²SCAN, 6 runs (77 atoms): 253 to 324 s each on 16 vCPUs (AMD EPYC).", "a core hole of a slab in VASP, in PBEsol and then r²SCAN and then HSE06, 6 runs (77 atoms): 277 to 916 s each on 16 vCPUs (AMD EPYC, Intel Xeon)."]}